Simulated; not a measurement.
{"formula": "ZrW2O8", "space_group": "Pmn2_1", "property": "elastic stiffness", "method": {"name": "r²SCAN, from the stresses under strains of about 1% with the atoms relaxed, at 0 K", "program": "dft", "known_error": "In our tests of r²SCAN on semiconductors and insulators without moments, the bulk modulus was typically 6% from the measured one (167 crystals), and the shear modulus 4%, mostly too high (57)."}, "notes": ["The constants are the independent ones, in Voigt's notation, with x along a and y in the plane of a and b.", "The first three moduli are a polycrystal's, as Hill's means of Reuss's and Voigt's bounds, and they give the sound speeds and the Debye temperature. The hydrostatic bulk modulus is a single crystal's, in the limit of zero pressure. The minimum conductivity is Cahill's estimate of what vibrations alone would carry in the same solid fully disordered, at high temperature, and isn't the crystal's.", "An elastically stable crystal can still have unstable vibrations.", "The values leave out spin–orbit coupling.", "The remaining notes are on the crystal's structure and ground state.", "In a wide-gap oxide of Ti, V, Nb, Ta, Mo or W, the gap in r²SCAN is typically 0 to 15% below the measured edge of absorption, by our tests."], "structure": {"cell": {"a": 5.931, "b": 7.301, "c": 9.2}, "sites": [["Zr", "2a", 0, 0.2382, 0], ["W", "2a", 0, 0.0837, 0.4043], ["W", "2a", 0, 0.5363, 0.67], ["O", "2a", 0, 0.1288, 0.2139], ["O", "2a", 0, 0.2867, 0.5027], ["O", "2a", 0, 0.3404, 0.7933], ["O", "2a", 0, 0.7151, 0.7906], ["O", "4b", 0.2433, 0.4191, 0.0697], ["O", "4b", 0.2427, 0.9506, 0.4508]], "relaxed_in": "r²SCAN", "starting_structure": "a guess, made by putting other elements into another crystal's structure, and relaxing or resizing it with learned potentials"}, "values": {"bulk_modulus_GPa": 75.5, "shear_modulus_GPa": 27.2, "young_modulus_GPa": 72.9, "poisson_ratio": 0.34, "elastically_stable": true, "elastic_constants_GPa": {"C11": 127, "C12": 63.7, "C13": 48.4, "C22": 93.0, "C23": 52.8, "C33": 136, "C44": 43.0, "C55": 12.6, "C66": 31.3}, "density_g_per_cm3": 4.89, "hydrostatic_bulk_modulus_GPa": 74.8, "bulk_modulus_bounds_GPa": [74.8, 76.3], "shear_modulus_bounds_GPa": [24.2, 30.2], "universal_anisotropy_index": 1.2, "bulk_over_shear_modulus": 2.78, "young_moduli_along_x_y_z_GPa": [82.2, 54.2, 105], "linear_compressibilities_along_x_y_z_per_TPa": [3.23, 6.45, 3.69], "longitudinal_sound_speed_km_per_s": 4.78, "transverse_sound_speed_km_per_s": 2.36, "mean_sound_speed_km_per_s": 2.65, "debye_temperature_K": 300, "minimum_lattice_thermal_conductivity_W_per_m_K": 0.77}, "measured": ["Measured on ZrW2O8 (phase not stated): Debye temperature 311 K (calorimetric, from Debye T^3 law, 1.8-2.6 K, low-temperature heat capacity).", "Measured on Zr(WO4)2 (P213): Debye temperature 333 K (0 K, from elastic constants, resonant ultrasound).", "Measured on ZrW2O8 (alpha, cubic, P213): bulk modulus 74.5 GPa (300 K, resonant ultrasound).", "Measured on ZrW2O8 (cubic, P213): density 5210 kg/m³.", "Measured on ZrW2O8 (P213): density 5.08 g/cm³.", "Measured on ZrW2O8 (P213): density 5.072 g/cm³."], "ground_state": {"method": "r²SCAN", "program": "dft", "energy_above_hull_meV_per_atom": 46, "magnetic_order": "none"}, "run_times": {"this_property": ["r²SCAN relaxation in a fixed cell for the elastic constants, 7 runs (22 atoms, 48 k-points): from 13 s (3 steps) to 41 s (9 steps) on 16 vCPUs (AMD EPYC), summing to 3.8 min."]}}